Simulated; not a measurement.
{"formula": "Rb4RuO4", "space_group": "C2/m", "property": "orbital make-up of the electronic states", "method": {"name": "r²SCAN, with Löwdin's projections of the states", "program": "our DFT code", "known_error": "In our tests on 61 crystals, our DFT code and VASP agreed within 0.05 eV on a centre and 1 point on a share nine times in ten, but another choice of orbitals often changes a share by 10 to 60% of itself, and typically moves a centre by 0.1 eV, or by 0.3 for an early metal's d and 0.7 for a metal's p."}, "notes": ["Our DFT code projects the states on free atoms' orbitals, made orthogonal by Löwdin's method, and our own script averages over energy, so counts and shares are approximate.", "A shell's centre is the mean energy of the middle 80% of its filled states, over all its element's atoms, and its marks are the means around their 10% and 90% points. Its count includes its share of the bonds, so a formally empty shell has one too.", "What a shell has below the lowest energy that is counted, as in the 2s bands of N, O and F, is left out, so its count can be short.", "Energies are from the valence-band top, and states are counted down to −12 eV, or −17 for Rb 4p. A shell may have gaps between its marks, so its centre is a mean and needn't be a level. Weight in a distant band can pull a mark far out, and the centre too.", "The shares of the highest filled and the lowest empty state are means over any states that are degenerate with them. Those within 0.3 eV can differ, since a flatter band nearby can outweigh that state.", "The rest of the states lies in shells that aren't named, such as most elements' outer s, or in no orbital, as between the atoms. Most metals' empty p shells aren't projected on, so their neighbours' counts and shares take in part of that weight.", "These states are calculated without spin–orbit coupling, which would split Rb 4p.", "The remaining notes are on the crystal's structure and ground state.", "r²SCAN can choose the wrong magnetic order, or give one to a crystal that really has none."], "caution": "The crystal's structure or ground state is in some doubt; see the notes after the results.", "structure": {"cell": {"a": 9.673, "b": 6.481, "c": 6.357, "beta": 106.44}, "sites": [["Rb", "4i", 0.1894, 0, 0.587], ["Rb", "4i", 0.3773, 0, 0.1424], ["Ru", "2a", 0, 0, 0], ["O", "8j", 0.1027, 0.2063, 0.1932]], "relaxed_in": "r²SCAN", "starting_structure": "a calculated one, made by putting other elements into a structure from the Materials Project or the Crystallography Open Database and relaxing it with the learned potential PET-OMat"}, "values": {"filled_shells": {"Rb 4p": {"electrons_per_atom": 5.9, "centre_eV": -11.18, "lower_mark_eV": -11.7, "upper_mark_eV": -10.7}, "Ru 4d": {"electrons_per_atom": 6.0, "centre_eV": -3.16, "lower_mark_eV": -5.2, "upper_mark_eV": -0.2}, "O 2p": {"electrons_per_atom": 5.1, "centre_eV": -2.56, "lower_mark_eV": -4.8, "upper_mark_eV": -1.0}}, "shares_within_0.3_eV_of_the_valence_band_top_percent": {"O 2p": 51, "Ru 4d": 44, "the rest": 5}, "shares_within_0.3_eV_of_the_conduction_band_bottom_percent": {"Ru 4d": 48, "O 2p": 45, "the rest": 7}, "shares_of_the_highest_filled_state_percent": {"O 2p": 53, "Ru 4d": 43, "the rest": 4}, "shares_of_the_lowest_empty_state_percent": {"Ru 4d": 48, "O 2p": 44, "the rest": 8}}, "ground_state": {"method": "r²SCAN", "program": "our DFT code", "energy_above_hull_meV_per_atom": 0, "magnetic_order": "antiferromagnetic", "kind_of_order_is_decided_in_this_method": false}, "notes_on_the_results": {"notes": ["The highest energy at which Rb 4p holds most of the states is −10.61 eV, and the next band begins 5.05 eV above that.", "The remaining notes are on the crystal's structure and ground state.", "The magnetic order is undecided, since the lowest states are too close to rank with confidence.", "The gap depends on the order: in r²SCAN and on the same k-points, another state, with a net moment of 2.0 μB per formula unit, has a gap that is 0.12 eV narrower.", "Without a U, the gap in r²SCAN of a compound with moments on an open d shell can be several times too narrow.", "The ground state leaves out spin–orbit coupling, which is strong on Ru, and can change or remove the moments, and with them the order and any gap."]}, "run_times": {"this_property": ["Our DFT code, r²SCAN single point with density of states (18 atoms, 80 k-points, 560-point k-mesh for the density of states, spin-polarised): 6.5 min on 16 vCPUs (Intel Xeon)."]}}